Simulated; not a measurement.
{"formula": "La3Rh2Cu2Si4", "space_group": "Immm", "property": "Bader charges", "method": {"name": "r²SCAN, with Bader's analysis of the density", "program": "our DFT code", "known_error": "In our tests on over 100 crystals, our DFT code's and VASP's mean charges of an element differed by 0.01 e in the median, and by about 0.3 e at most, in perchlorates, where our DFT code's match a calculation with all the electrons."}, "notes": ["A Bader charge is not an oxidation state: in a salt it's usually smaller, and in an alloy it also counts how the atoms share the space.", "Our own script averages the atoms' charges, and gives any maximum of the density on a bond between two like atoms of a non-metal or metalloid to those atoms.", "Electrons between the atoms, as in an electride, count as an atom's unless the density has a maximum there."], "values": {"mean_charges_e": {"La": 1.56, "Rh": -1.24, "Cu": -0.31, "Si": -0.39}, "mean_basin_volumes_Å3": {"La": 21.1, "Rh": 23.6, "Cu": 14.8, "Si": 18.9}}, "structure": {"cell": {"a": 4.167, "b": 4.242, "c": 24.383}, "sites": [["La", "2a", 0, 0, 0], ["La", "4j", 0.5, 0, 0.1497], ["Rh", "4j", 0.5, 0, 0.4018], ["Cu", "4i", 0, 0, 0.249], ["Si", "4i", 0, 0, 0.4507], ["Si", "4j", 0.5, 0, 0.3015]], "relaxed_in": "r²SCAN", "starting_structure": "a calculated one from the Open Quantum Materials Database"}, "ground_state": {"method": "r²SCAN", "program": "our DFT code", "energy_above_hull_meV_per_atom": 76, "magnetic_order": "none"}, "run_times": {"this_property": ["Our DFT code, r²SCAN single point with Bader charges (11 atoms, 400 k-points): 78 s on 4 vCPUs (Intel Xeon)."]}}